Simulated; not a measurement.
{"formula": "Sc2HfZr4", "space_group": "R3m", "property": "electric field gradients and quadrupole couplings", "method": {"name": "r²SCAN", "program": "dft", "known_error": "In our tests on 74 crystals, none a known magnet or with a U, 83 quadrupole couplings lay typically 10% from the measured ones, but small ones can be far off, and in four salts with nearly degenerate d orbitals Fe's Mössbauer splittings were mostly 1.6 to 3 times too large."}, "notes": ["The gradients are for atoms at rest. Vzz is the tensor's principal value of largest size. A coupling is the size of eQVzz/h, for the isotope's tabulated quadrupole moment Q (Stone, IAEA, INDC(NDS)-0833, 2021). A site's number counts its element's sites in the structure's order.", "Spin–orbit coupling is left out, which can move the gradients at and beside Hf. In our tests it moved some heavy elements' by next to nothing, and Bi's in Bi₂Se₃ by over half.", "The gradients are those of the magnetic state, whose order, uneven filling of the orbitals or slight distortion can give a site a gradient or an asymmetry that the structure's symmetry forbids. Where it makes a site's atoms differ, the largest is given. An NQR line leaves out the hyperfine field of that order, which would split it."], "caution": "The crystal's structure or ground state is in some doubt; see the notes after the results.", "values": {"sites": {"Sc1": {"Vzz_1e21_V_per_m2": 0.54, "asymmetry": 0.0, "Vzz_axis": "along c", "isotope": "45Sc", "quadrupole_coupling_size_MHz": 2.88, "highest_NQR_line_MHz": 0.616}, "Sc2": {"Vzz_1e21_V_per_m2": -0.35, "asymmetry": 0.0, "Vzz_axis": "along c", "isotope": "45Sc", "quadrupole_coupling_size_MHz": 1.88, "highest_NQR_line_MHz": 0.404}, "Hf": {"Vzz_1e21_V_per_m2": 13.2, "asymmetry": 0.0, "isotope": "177Hf", "quadrupole_coupling_size_MHz": 1078, "highest_NQR_line_MHz": 231}, "Zr1": {"Vzz_1e21_V_per_m2": 6.42, "asymmetry": 0.0, "isotope": "91Zr", "quadrupole_coupling_size_MHz": 27.3, "highest_NQR_line_MHz": 8.2}, "Zr2": {"Vzz_1e21_V_per_m2": 5.89, "asymmetry": 0.0, "isotope": "91Zr", "quadrupole_coupling_size_MHz": 25.1, "highest_NQR_line_MHz": 7.52}, "Zr3": {"Vzz_1e21_V_per_m2": 5.06, "asymmetry": 0.0, "isotope": "91Zr", "quadrupole_coupling_size_MHz": 21.5, "highest_NQR_line_MHz": 6.46}, "Zr4": {"Vzz_1e21_V_per_m2": 5.35, "asymmetry": 0.0, "isotope": "91Zr", "quadrupole_coupling_size_MHz": 22.7, "highest_NQR_line_MHz": 6.82}}}, "structure": {"cell": {"a": 3.251, "c": 54.227}, "sites": [["Sc", "3a", 0, 0, 0], ["Sc", "3a", 0, 0, 0.0957], ["Hf", "3a", 0, 0, 0.1913], ["Zr", "3a", 0, 0, 0.2851], ["Zr", "3a", 0, 0, 0.3806], ["Zr", "3a", 0, 0, 0.8119], ["Zr", "3a", 0, 0, 0.9046]], "relaxed_in": "r²SCAN", "starting_structure": "a calculated one from the Alexandria database"}, "ground_state": {"method": "r²SCAN", "program": "dft", "energy_above_hull_meV_per_atom": 56, "magnetic_order": "ferromagnetic", "kind_of_order_is_decided_in_this_method": false}, "notes_on_the_results": {"notes": ["At Hf, Zr1, Zr2, Zr3 and Zr4, a coarser mesh of k-points may change the gradient by up to a quarter, or by 0.04 × 10²¹ V/m² where it is small.", "The remaining notes are on the crystal's structure and ground state.", "The magnetic order is undecided, since the lowest states are too close to rank with confidence. DFT often gives a metal weak moments that the real one lacks, so this one's may not be real."]}, "run_times": {"this_property": ["r²SCAN single point with electric field gradients, 2 runs (7 atoms, spin-polarised): 51 s (1,323 k-points) and 2.6 min (2,704 k-points) on 16 vCPUs (AMD EPYC)."]}}